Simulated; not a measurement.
{"formula": "Ba2Ni3Si5", "space_group": "Ibam", "property": "electric field gradients and quadrupole couplings", "method": {"name": "r²SCAN", "program": "our DFT code", "known_error": "In our tests on 74 crystals, 83 quadrupole couplings of various elements lay typically 10% from the measured ones, and within 25% four times in five, though small ones can be far off."}, "notes": ["The gradients are for atoms at rest. Vzz is the tensor's principal value of largest size. A coupling is the size of eQVzz/h, for the isotope's tabulated quadrupole moment Q (Stone, IAEA, INDC(NDS)-0833, 2021). A site's number counts its element's sites in the structure's order."], "caution": "Some of these results are doubtful; see the notes after them.", "structure": {"cell": {"a": 12.703, "b": 12.172, "c": 5.153}, "sites": [["Ba", "8j", 0.2217, 0.3635, 0], ["Ni", "4a", 0, 0, 0.25], ["Ni", "8j", 0.0374, 0.6513, 0], ["Si", "4b", 0.5, 0, 0.25], ["Si", "8g", 0, 0.1996, 0.25], ["Si", "8j", 0.1248, 0.0872, 0]], "relaxed_in": "r²SCAN", "starting_structure": "a guess, made by putting other elements into a known structure and scaling its cell"}, "values": {"sites": {"Ba": {"Vzz_1e21_V_per_m2": -8.83, "asymmetry": 0.83, "Vzz_axis": "towards a neighbouring Ni", "isotope": "137Ba", "quadrupole_coupling_size_MHz": 50.4, "highest_NQR_line_MHz": 28.0}, "Ni1": {"Vzz_1e21_V_per_m2": 4.52, "asymmetry": 0.54, "isotope": "61Ni", "quadrupole_coupling_size_MHz": 17.7, "highest_NQR_line_MHz": 9.27}, "Ni2": {"Vzz_1e21_V_per_m2": -1.11, "asymmetry": 0.56, "isotope": "61Ni", "quadrupole_coupling_size_MHz": 4.35, "highest_NQR_line_MHz": 2.29}, "Si1": {"Vzz_1e21_V_per_m2": -5.85, "asymmetry": 0.09}, "Si2": {"Vzz_1e21_V_per_m2": -3.03, "asymmetry": 0.32}, "Si3": {"Vzz_1e21_V_per_m2": -4.95, "asymmetry": 0.15}}}, "ground_state": {"method": "r²SCAN", "program": "our DFT code", "energy_above_hull_meV_per_atom": 120, "magnetic_order": "none"}, "notes_on_the_results": {"notes": ["The gradient at Ni1 and Ni2 is less sure than the known error says. In our repeats of gradients over 0.3 × 10²¹ V/m² that passed our other checks, our DFT code's and VASP's sizes differed by over a quarter at 17 of 48 sites of Ni and 12 of 44 of Ir, against 4% of all others.", "At Ni1, Ni2, Si1, Si2 and Si3, a coarser mesh of k-points may change the gradient by up to a quarter, or by 0.04 × 10²¹ V/m² where it is small.", "Where the asymmetry is near 1, Vzz's sign and axis say little.", "The remaining notes are on the crystal's structure and ground state.", "The crystal's relaxation moved far from the starting structure."]}, "run_times": {"this_property": ["Our DFT code, r²SCAN single point with electric field gradients, 2 runs (20 atoms): 25 s (288 k-points) and 29 s (640 k-points) on 16 vCPUs."]}}